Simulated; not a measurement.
{"formula": "SrPd4Sn6", "space_group": "I-42m", "property": "orbital make-up of the electronic states", "method": {"name": "r²SCAN, with Löwdin's projections of the states", "program": "our DFT code", "known_error": "In our tests on 61 crystals, our DFT code and VASP agreed within 0.05 eV on a centre and 1 point on a share nine times in ten, but another choice of orbitals often changes a share by 10 to 60% of itself, and typically moves a centre by 0.1 eV, or by 0.3 for an early metal's d and 0.7 for a metal's p."}, "notes": ["Our DFT code projects the states on free atoms' orbitals, made orthogonal by Löwdin's method, and our own script averages over energy, so counts and shares are approximate.", "A shell's centre is the mean energy of the middle 80% of its filled states, over all its element's atoms, and its marks are the means around their 10% and 90% points. Its count includes its share of the bonds, so a formally empty shell has one too.", "Energies are from the Fermi level, and states are counted down to −12 eV, or −17 for Sn 5s and Sn 5p. A shell may have gaps between its marks, so its centre is a mean and needn't be a level. Weight in a distant band can pull a mark far out, and the centre too.", "Densities of states are of both spins, and are converged to about 5%, except beside narrow peaks and in dips. Those at the Fermi level are averaged over about 0.1 eV, so beside a steep edge they take in its tail.", "The rest of the states lies in shells that aren't named, such as most elements' outer s, or in no orbital, as between the atoms. Most metals' empty p shells aren't projected on, so their neighbours' counts and shares take in part of that weight.", "The empty d shell of Sr is projected on for the shares, and not for the counts.", "The d shell of Sr is wide enough to take in part of the neighbours' states, so its weight at the Fermi level can be too high.", "These states are calculated without spin–orbit coupling, which would split Sn 5p."], "structure": {"cell": {"a": 7.076, "c": 10.058}, "sites": [["Sr", "2a", 0, 0, 0], ["Pd", "8i", 0.1679, 0.1679, 0.4068], ["Sn", "4c", 0, 0.5, 0], ["Sn", "8i", 0.1929, 0.1929, 0.6881]], "relaxed_in": "r²SCAN", "starting_structure": "a calculated one from the Open Quantum Materials Database"}, "values": {"filled_shells": {"Pd 4d": {"electrons_per_atom": 9.4, "centre_eV": -3.75, "lower_mark_eV": -5.3, "upper_mark_eV": -2.4}, "Sn 5s": {"electrons_per_atom": 1.5, "centre_eV": -7.49, "lower_mark_eV": -9.8, "upper_mark_eV": -2.2}, "Sn 5p": {"electrons_per_atom": 2.6, "centre_eV": -3.18, "lower_mark_eV": -6.9, "upper_mark_eV": -0.6}}, "states_at_the_fermi_level_per_eV_per_atom": 0.45, "mean_states_per_eV_per_atom_in_ranges_from_the_fermi_level": {"−1.5 to 0 eV": 0.38, "−0.3 to 0 eV": 0.4, "0 to 0.3 eV": 0.38, "0 to 1.5 eV": 0.43}, "shares_at_the_fermi_level_percent": {"Sn 5p": 51, "Pd 4d": 22, "Sn 5s": 16, "Sr 4d": 6, "the rest": 4}, "states_at_the_fermi_level_per_eV_per_atom_of_its_element": {"Sr 4d": 0.31, "Pd 4d": 0.28, "Sn 5s": 0.13, "Sn 5p": 0.42}}, "ground_state": {"method": "r²SCAN", "program": "our DFT code", "energy_above_hull_meV_per_atom": 80, "magnetic_order": "none"}, "notes_on_the_results": {"notes": ["Within 1.5 eV of the Fermi level the density of states, per eV and atom and averaged over about 0.1 eV, is highest (0.60) at +1.10 eV. Within 1.5 eV of the Fermi level it is lowest (0.24) at −1.05 eV."]}, "run_times": {"this_property": ["Our DFT code, r²SCAN single point with density of states, 2 runs (11 atoms, 7×7×7 k-mesh, 13×13×13 k-mesh for the density of states): 55 to 64 s each on 16 vCPUs (AMD EPYC).", "Of these, the runs added for the analysis of the shells (methods run: r²SCAN) used 15 vCPU-minutes.", "Of these, the runs added for the analysis of the Fermi level (methods run: r²SCAN) used 17 vCPU-minutes.", "A calculation may also rest on runs that weren't added for it."]}}